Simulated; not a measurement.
{"formula": "Zr3Ta2Ga3", "space_group": "P6_3/mcm", "property": "orbital make-up of the electronic states", "method": {"name": "r²SCAN, with Löwdin's projections of the states", "program": "our DFT code", "known_error": "In our tests on 61 crystals, our DFT code and VASP agreed within 0.05 eV on a centre and 1 point on a share nine times in ten, but another choice of orbitals often changes a share by 10 to 60% of itself, and typically moves a centre by 0.1 eV, or by 0.3 for an early metal's d and 0.7 for a metal's p."}, "notes": ["Our DFT code projects the states on free atoms' orbitals, made orthogonal by Löwdin's method, and our own script averages over energy, so counts and shares are approximate.", "A shell's centre is the mean energy of the middle 80% of its filled states, over all its element's atoms, and its marks are the means around their 10% and 90% points. Its count includes its share of the bonds, so a formally empty shell has one too.", "Energies are from the Fermi level, and states are counted down to −17 eV. A shell may have gaps between its marks, so its centre is a mean and needn't be a level. Weight in a distant band can pull a mark far out, and the centre too.", "Densities of states are of both spins, and are converged to about 5%, except beside narrow peaks and in dips. Those at the Fermi level are averaged over about 0.1 eV, so beside a steep edge they take in its tail.", "The rest of the states lies in shells that aren't named, such as most elements' outer s, or in no orbital, as between the atoms. Most metals' empty p shells aren't projected on, so their neighbours' counts and shares take in part of that weight.", "These states are calculated without spin–orbit coupling, which would split Ta 5d."], "structure": {"cell": {"a": 7.955, "c": 5.477}, "sites": [["Zr", "6g", 0.2491, 0, 0.25], ["Ta", "4d", "1/3", "2/3", 0], ["Ga", "6g", 0.6032, 0, 0.25]], "relaxed_in": "r²SCAN", "starting_structure": "a calculated one from the Open Quantum Materials Database"}, "values": {"filled_shells": {"Zr 4d": {"electrons_per_atom": 3.0, "centre_eV": -1.41, "lower_mark_eV": -4.7, "upper_mark_eV": -0.4}, "Ta 5d": {"electrons_per_atom": 4.0, "centre_eV": -1.76, "lower_mark_eV": -4.9, "upper_mark_eV": -0.4}, "Ga 4s": {"electrons_per_atom": 1.1, "centre_eV": -6.56, "lower_mark_eV": -8.2, "upper_mark_eV": -3.3}, "Ga 4p": {"electrons_per_atom": 2.5, "centre_eV": -2.15, "lower_mark_eV": -5.1, "upper_mark_eV": -0.5}}, "states_at_the_fermi_level_per_eV_per_atom": 0.37, "mean_states_per_eV_per_atom_in_ranges_from_the_fermi_level": {"−1.5 to 0 eV": 1.1, "−0.3 to 0 eV": 0.56, "0 to 0.3 eV": 0.38, "0 to 1.5 eV": 0.53}, "shares_at_the_fermi_level_percent": {"Ta 5d": 42, "Zr 4d": 38, "Ga 4p": 15, "the rest": 4}, "states_at_the_fermi_level_per_eV_per_atom_of_its_element": {"Zr 4d": 0.38, "Ta 5d": 0.63, "Ga 4s": 0.005, "Ga 4p": 0.15}}, "ground_state": {"method": "r²SCAN", "program": "our DFT code", "energy_above_hull_meV_per_atom": 3, "magnetic_order": "none"}, "notes_on_the_results": {"notes": ["Within 1.5 eV of the Fermi level the density of states, per eV and atom and averaged over about 0.1 eV, is highest (1.79) at −0.90 eV. It stays above half of that from −1.33 to −0.28 eV. Within 1.5 eV of the Fermi level it is lowest (0.30) at +1.45 eV."]}, "run_times": {"this_property": ["Our DFT code, r²SCAN single point with density of states (16 atoms, 175 k-points, 1,200-point k-mesh for the density of states): 24 s on 16 vCPUs (AMD EPYC)."]}}